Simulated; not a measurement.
{"formula": "C2H5ClN6PbS", "space_group": "P2_1/c", "property": "effective masses", "method": {"name": "r²SCAN+rVV10 without spin–orbit coupling or phonons, as the bare bands' conductivity masses, averaged over each edge's carriers at 300 K", "program": "The DFT code and BoltzTraP2 26.3.1"}, "notes": ["The layers lie in the bc plane.", "A carrier's mass is the harmonic mean over directions.", "The distance to the next band is the least at one k-point, among the states within 0.1 eV of the edge.", "Spin–orbit coupling on its heavy atoms can change the masses markedly.", "Coordinates of k are in the reciprocal axes of the conventional cell.", "The remaining notes are on the crystal's structure and ground state.", "Without spin–orbit coupling, the gap in r²SCAN+rVV10 of a halide of Tl or Pb is typically about 10% too narrow.", "With spin–orbit coupling a gap in r²SCAN+rVV10 is usually too narrow, so it needn't be nearer the real one than the gap without."], "caution": "Some of these results are doubtful; see the notes after them.", "structure": {"cell": {"a": 9.494, "b": 11.341, "c": 7.449, "beta": 107.09}, "sites": [["Pb", "4e", 0.1589, 0.1626, 0.4313], ["C", "4e", 0.1203, 0.7404, 0.9232], ["C", "4e", 0.269, 0.6059, 0.8708], ["N", "4e", 0.0695, 0.636, 0.9521], ["N", "4e", 0.1648, 0.5509, 0.9226], ["N", "4e", 0.2483, 0.7238, 0.8734], ["N", "4e", 0.3373, 0.6919, 0.3236], ["N", "4e", 0.3658, 0.0657, 0.2845], ["N", "4e", 0.3848, 0.5551, 0.8309], ["H", "4e", 0.2729, 0.6189, 0.2811], ["H", "4e", 0.3388, 0.0757, 0.1416], ["H", "4e", 0.4192, 0.6683, 0.4421], ["H", "4e", 0.4633, 0.1073, 0.3429], ["H", "4e", 0.445, 0.6041, 0.7643], ["S", "4e", 0.0421, 0.6249, 0.4325], ["Cl", "4e", 0.3521, 0.123, 0.8298]], "relaxed_in": "r²SCAN+rVV10", "starting_structure": "a measured one from the Crystallography Open Database"}, "values": {"electron_mass_mₑ": 3.5, "electron_masses_by_direction_mₑ": {"along b": 2.6, "at 2° from the normal to the ab plane": 3.0, "at 2° from a": 7.1}, "electron_mass_within_layers_mₑ": 2.9, "electron_density_of_states_mass_mₑ": 4.7, "effective_density_of_conduction_states_at_300_K_per_cm3": 2.6e+20, "conduction_bottom_at": "near k = (0.37, 0, −0.08)", "distance_to_the_next_conduction_band_eV": 0.0, "hole_mass_mₑ": 4.2, "hole_masses_by_direction_mₑ": {"along b": 1.8, "at 22° from the normal to the ab plane": 12, "at 9° from [10−1]": 15}, "hole_mass_within_layers_mₑ": 3.1, "hole_density_of_states_mass_mₑ": 4.5, "effective_density_of_valence_states_at_300_K_per_cm3": 2.4e+20, "valence_top_at": "zone-boundary point k = (0.5, 0, 0)", "distance_to_the_next_valence_band_eV": 0.0}, "ground_state": {"method": "r²SCAN+rVV10", "program": "dft", "energy_above_hull_meV_per_atom": 268, "magnetic_order": "none"}, "notes_on_the_results": {"notes": ["The remaining notes are on the crystal's structure and ground state.", "The ground state's band edges weren't searched for again with spin–orbit coupling, so its gap with that may be too wide."], "on_the_method": {"known_error": "We have no test on bands as narrow as its electrons' and holes', whose masses depend strongly on the functional, and whose real carriers often hop as small polarons."}}, "run_times": {"this_property": ["r²SCAN+rVV10 single point with band energies, 7 runs (64 atoms, 12 k-points): from 10 s (bands at 1 k-point) to 2.6 min (bands at 251 k-points) on 16 vCPUs, summing to 8.4 min.", "BoltzTraP2, band interpolation and Boltzmann transport (64 atoms, 9 bands, 446 irreducible k-points): 15 s on 4 vCPUs (AMD EPYC).", "Together these used 2.3 vCPU-hours."]}}